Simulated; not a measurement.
{"formula": "RbNaAg2Cl4", "space_group": "I222", "property": "spin–orbit splittings at the band edges", "method": {"name": "r²SCAN with spin–orbit coupling", "program": "dft", "known_error": "In our tests on 11 semiconductors with no atom heavier than tellurium, r²SCAN's split-off energies were typically 5% under the measured ones (in Carrier and Wei, arXiv:cond-mat/0403409), while its gaps are usually too narrow, and its spin splittings have had only one test against measurement (Sakano et al., arXiv:1205.3005)."}, "notes": ["The bands, and so the gap, were made self-consistent with spin–orbit coupling, with no atom moved.", "Coordinates of k are in the reciprocal axes of the conventional cell.", "The remaining notes are on the crystal's structure and ground state.", "r²SCAN+rVV10 puts Cu's and Ag's filled d levels too high, so such a compound's gap is typically 1 to 2 eV too narrow, and can close."], "values": {"r²SCAN_gap_without_the_coupling_eV": 2.01, "r²SCAN_gap_with_the_coupling_eV": 2.0, "valence_top_at": "zone-boundary point k = (0, 0, 1)", "conduction_bottom_at": "Γ", "valence_spin_splitting_meV": 0, "valence_spin_splitting_coefficient_α_eV_Å": 0.07, "conduction_spin_splitting_meV": 0, "conduction_spin_splitting_coefficient_α_eV_Å": "under 0.05"}, "structure": {"cell": {"a": 7.093, "b": 7.429, "c": 7.97}, "sites": [["Rb", "2a", 0, 0, 0], ["Na", "2c", 0, 0, 0.5], ["Ag", "4j", 0, 0.5, 0.1827], ["Cl", "8k", 0.2311, 0.2028, 0.3166]], "relaxed_in": "r²SCAN+rVV10", "starting_structure": "a calculated one from the Alexandria database"}, "ground_state": {"method": "r²SCAN+rVV10", "program": "dft", "energy_above_hull_meV_per_atom": 52, "magnetic_order": "none"}, "notes_on_the_results": {"notes": ["Without the coupling, neither edge is a threefold level that lies clear of the other bands, so no split-off energy is given.", "Spins at the valence edge: the band's two branches lie within 1 meV of each other. Near the zone-boundary point k = (0, 0, 1) they part by 2αk, with a linear coefficient α of 0.07 eV Å along [0 1 0], under 0.05 along [1 0 0], and next to nothing at right angles to both. The spins point towards the point or away from it, in a radial pattern, one way where k lies along [0 1 0] and the other way where it lies across that. Their component along any one axis makes up at most 86% of their squared length, with each direction of k weighted by its splitting squared. Rashba's pattern makes up 0% of the spins' squared length, with the same weights.", "Spins at the conduction edge: the band's two branches lie within 1 meV of each other. Near Γ they have no splitting that is linear in k, or one with a coefficient under 0.05 eV Å. The fit gives about 0.015, which is too small to be resolved here."]}, "run_times": {"this_property": ["r²SCAN single point, 2 runs (8 atoms): 14 s (192 k-points) and 18 s (45 k-points) on 4 vCPUs (Intel Xeon).", "r²SCAN single point with band energies, 3 runs (8 atoms, 45 k-points): from 8 s to 24 s (both of those: bands at 15 k-points) on 4 vCPUs (Intel Xeon), summing to 45 s.", "r²SCAN+SOC single point with band energies (8 atoms, 45 k-points, with a search for the band edges over many further k-points): 43 s on 16 vCPUs (Intel Xeon).", "Together these used 17 vCPU-minutes."]}}